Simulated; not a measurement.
{"formula": "BaCaSb4", "space_group": "Pm", "property": "surface energy and work function", "of": {"face": "(0 0 1)", "terminations": ["Sb, with Sb at 0.35 Å and Ca at 2.63 Å beneath it as cut", "Ba, with Sb at 1.31 Å beneath it as cut"]}, "method": {"name": "r²SCAN+rVV10 on a slab", "program": "dft", "known_error": "In our r²SCAN tests, work functions were 0.2 eV too low on average and up to 0.7 (37 faces of 16 crystals), and five elements' mean surface energies within 21% of measurement; compounds' are untested."}, "notes": ["Those differ slightly, which adds to the error of any difference between the runs, and can by itself fail a check.", "The surface stress is rough: in our test on one face of a metal, it went from 0.8 to 1.9 N/m with the mesh and the thickness.", "The cut breaks 19.1 Ba–Sb (3.55 to 3.68 Å) bonds per nm², for the two new faces together.", "The slab's two sides differ, so its energy and stress are their means, and any pair of numbers is in the order of the terminations.", "The slab is bare and stoichiometric. A learned potential (PET-OMat) chose its cut and starting positions, from which r²SCAN+rVV10 relaxed it, with its middle held. A reconstruction may have been missed, and no other thickness was tried.", "The values leave out spin–orbit coupling."], "caution": "The crystal's structure or ground state is in some doubt; see the notes after the results.", "values": {"mean_surface_energy_J_per_m2": 0.86, "work_function_eV": [4.92, 2.35], "mean_tensile_surface_stress_averaged_over_directions_N_per_m": 0.2, "outer_atoms_move_out_from_slab_middle_A": [{"Sb": 0.08}, {"Ba": -0.31}]}, "structure": {"cell": {"a": 4.88, "b": 4.291, "c": 9.515, "beta": 104.35}, "sites": [["Ba", "1a", 0, 0, 0], ["Ca", "1b", 0.1317, 0.5, 0.4329], ["Sb", "1a", 0.3671, 0, 0.7179], ["Sb", "1a", 0.601, 0, 0.3536], ["Sb", "1b", 0.5706, 0.5, 0.1421], ["Sb", "1b", 0.7432, 0.5, 0.6797]], "relaxed_in": "r²SCAN+rVV10", "starting_structure": "a calculated one from the Open Quantum Materials Database", "slab": {"atoms": 12, "thickness_A": 18.4, "surface_cell": {"a": 4.29, "b": 4.88, "gamma": 90.0}}}, "ground_state": {"method": "r²SCAN+rVV10", "program": "dft", "energy_above_hull_meV_per_atom": 20, "magnetic_order": "none"}, "notes_on_the_results": {"notes": ["Another cut of this face gives 0.76 J/m², as the mean of its two sides.", "The remaining notes are on the crystal's structure and ground state.", "The ground state's bands, in r²SCAN+rVV10, touch or overlap only slightly, and that functional can close a real gap."]}, "run_times": {"this_property": ["The learned potential PET-OMat, first guess at the structure, which DFT may not use (6 atoms): 8 s on 4 vCPUs (AMD EPYC).", "The learned potential PET-OMat, screening and relaxations of candidate slabs, 3 runs (at most 128 atoms): from 25 s (1 face) to 3.5 min (15 faces) on 16 vCPUs, summing to 4.4 min.", "r²SCAN+rVV10 relaxation in a fixed cell, 4 runs (cell with vacuum): from 41 s (12 atoms, 72 k-points, 6 steps) to 4.7 min (48 atoms, 20 k-points, 8 steps) on 16 vCPUs (Intel Xeon), summing to 8.4 min.", "r²SCAN+rVV10 single point, 6 runs: from 23 s (6 atoms, 1,170 k-points) to 3.0 min (48 atoms, 35 k-points, cell with vacuum) on 16 vCPUs, summing to 6.3 min.", "r²SCAN+rVV10 single point, 3 runs: from 45 s (6 atoms, 1,092 k-points) to 1.8 min (12 atoms, 648 k-points) on 4 vCPUs (Intel Xeon 6975P-C), summing to 4.0 min.", "r²SCAN+rVV10 relaxation in a fixed cell (24 atoms, 36 k-points, cell with vacuum, 5 steps): 13 min on 16 vCPUs (Intel Xeon).", "r²SCAN+rVV10 single point (24 atoms, 81 k-points, cell with vacuum): 4.3 min on 16 vCPUs (Intel Xeon).", "Together these used 10 vCPU-hours.", "These runs were for 5 cuts of its faces together."]}}